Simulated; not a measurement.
{"formula": "GaSb", "space_group": "F-43m", "property": "point defect", "of": {"defect": "Mn on Ga's site"}, "method": {"name": "r²SCAN+rVV10 supercell at one k-point, searched from several starting structures in PBEsol, corrected for its size, and set against HSE06's band edges, with the energies of the states that are stable or nearly so from a larger supercell of 128 atoms", "program": "VASP 6.6.1, with our DFT code for the band edges and the permittivity, and pydefect 0.10.1 for the correction", "known_error": "Twenty-nine levels of Ti to Cu, nearly all in tetrahedral semiconductors, were 0.2 eV from measured ones on average, but both in gaps of over 3.5 eV were 0.8 too high; formation energies were 0.5 eV off for Schottky and Frenkel pairs, nearly all in halides, and a like calculation of neutral oxygen vacancies was 0.8 eV off; those tests had no larger supercell."}, "notes": ["Charges from +4 to −4 were calculated, in a supercell of 54 atoms whose images lie 12.9 Å apart. There, at one mean-value k-point, away from Γ, VASP relaxed 48 defect structures with PBEsol, and then, with r²SCAN+rVV10, the best at each charge that the defect held. A relaxation stops, often at its first step in the second functional, once it is predicted to gain under 4 meV more in the first or 8 meV in the second, and that gain is counted. One that runs out of steps may have up to 50 meV left. The size correction (after Kumagai and Oba) uses a static permittivity of 16.2. Across a direct gap of only 0.52 eV that permittivity may be too large, and so the correction too small.", "Where Mn has a partly filled d or f shell, its levels are less sure, since r²SCAN misplaces such a shell.", "The remaining notes are on the crystal's structure and ground state.", "Without spin–orbit coupling, a narrow gap in r²SCAN+rVV10 of a compound of Sb, Te, Hg or Tl can be too wide as well as too narrow.", "With spin–orbit coupling a gap in r²SCAN+rVV10 is usually too narrow, so it needn't be nearer the real one than the gap without."], "caution": "Some of these results are doubtful; see the notes after them.", "values": {"host_band_gap_eV": 0.87, "stable_charges": [0, -1], "transition_levels": [{"charges": "0/-1", "above_valence_band_eV": 0.12, "below_conduction_band_eV": 0.76}], "formation_energy_with_fermi_level_at_valence_band_top_eV": {"0": 0.96, "-1": 1.07, "-2": 2.87}, "formation_energy_with_fermi_level_in_mid_gap_eV": 0.64, "growth_for_these_energies": {"favours_the_defect": "most", "chemical_potentials_from_elements_at_0_K_eV": {"Mn": -0.29, "Ga": -0.22}, "in_equilibrium_with": ["solid MnSb from the Materials Project"]}, "unpaired_electrons": {"0": 4, "-1": 5}}, "structure": {"cell": {"a": 6.104}, "sites": [["Ga", "4a", 0, 0, 0], ["Sb", "4c", 0.25, 0.25, 0.25]], "relaxed_in": "r²SCAN+rVV10", "starting_structure": "a calculated one from the Materials Project"}, "ground_state": {"method": "r²SCAN+rVV10", "program": "our DFT code", "energy_above_hull_meV_per_atom": 0, "magnetic_order": "none"}, "notes_on_the_results": {"notes": ["Aligned by the mean electrostatic potential, HSE06's valence-band top lies 0.14 eV below r²SCAN+rVV10's, and its conduction-band bottom 0.23 eV above r²SCAN+rVV10's, whose gap is 0.50 eV with the supercell's settings. These values leave out spin–orbit coupling, which narrows the ground state's gap by 0.22 eV. Unless it is said below, a deep level stays put while those edges move, so its depth changes by that edge's shift.", "With r²SCAN+rVV10, VASP also relaxed the states that are stable or nearly so in a larger supercell, of 128 atoms whose images lie 17.3 Å apart, and corrected them likewise. That changed their energies by +0.05 eV at 0 and −0.02 eV at −1. The results include those changes, while the structures and any other state's energy are the first cell's. Counting from the valence-band top, the first cell alone gave (0/−1) at 0.18 eV.", "At a charge of 0 the hole has a wide orbital made of the band's own states, so that hole's energy is counted from the valence-band top, and moves with it from r²SCAN to HSE06.", "At a charge of 0, with four unpaired electrons and 88% of the atoms' spin on one Mn, it has 4 Sb at 2.65 Å, where Ga had 4 Sb at 2.64 Å. At a charge of −1, with five unpaired electrons and 94% of the atoms' spin on one Mn, it has 4 Sb at 2.65 Å, where Ga had 4 Sb at 2.64 Å.", "With the Fermi level at the valence-band top, the formation energy is 1.34 eV at a charge of +1 and 6.81 eV at −4. By these runs those charges are never stable, and in a larger cell the defect may not keep them.", "Elemental Mn is taken as antiferromagnetic, body-centred cubic δ-Mn. That came out below α-Mn, the real form at room temperature, in the collinear magnetic orders that we calculated.", "At a charge of −2, where it isn't stable, the last carriers may be the band's own, which only so small a cell holds near the defect. Only the nearest neighbours are listed, so longer bonds may be left out."]}, "run_times": {"this_property": ["Our DFT code, r²SCAN single point, 2 runs (2 atoms): 3 s (6×6×6 k-mesh) and 4 s (9×9×9 k-mesh) on 4 vCPUs (AMD EPYC).", "Our DFT code, r²SCAN single point with band energies, 3 runs (2 atoms, 7×7×7 k-mesh): from 3 s (bands at 9 k-points) to 5 s (bands at 83 k-points) on 4 vCPUs (AMD EPYC), summing to 12 s.", "Our DFT code, HSE06 single point with band energies (2 atoms, 7×7×7 k-mesh, bands at 3 k-points): 19 s on 16 vCPUs (AMD EPYC).", "Our DFT code, r²SCAN DFPT Γ-point phonons, permittivity and Born charges with their ground state (2 atoms, 9×9×9 k-mesh, 9×9×9 k-mesh for the density and further k-points of its own for the field's response): 13 s on 4 vCPUs (AMD EPYC).", "pydefect, finite-size charge corrections, 48 runs: 2 to 3 s each on 4 vCPUs, summing to 1.7 min.", "Its runs, timed or not, include those on the perfect crystal, and any on an element, but not those behind its hull of competing phases."]}}